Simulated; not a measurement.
{"formula": "V2CoPd", "space_group": "P4/mmm", "property": "plasma frequency and Fermi velocity", "method": {"name": "r²SCAN", "program": "The DFT code and BoltzTraP2 26.3.1", "known_error": "In our tests on 28 metals, its plasma frequencies missed the measured ones by 13% in the median and were mostly too high, most of all in the magnets Fe and FeSn, at 1.7 and 2.6 times the measured."}, "notes": ["BoltzTraP2 interpolated the bands from 810 irreducible k-points. The sums over the Fermi surface are at 300 K, without spin–orbit coupling. The plasma frequency is Drude's, unscreened. All electrons are taken to have one mean free path λ, which isn't calculated. Correlations that make electrons heavier are left out.", "These are the figures of the magnetic order that is given, and can change much with that order.", "The remaining notes are on the crystal's structure and ground state.", "r²SCAN puts the magnetic metals Cr, Fe and Co too low in energy beside many of their compounds, so one that has been made can seem unstable, most of all where that element is among its competing phases.", "r²SCAN can give a metal moments that are too large, or that the real one lacks, and can choose the wrong order."], "caution": "The crystal's structure or ground state is in some doubt; see the notes after the results.", "values": {"plasma_frequency_eV": 4.38, "rms_fermi_velocity_1e5_m_per_s": 3.43, "resistivity_times_mean_free_path_1e-16_ohm_m2": 9.36, "lowest_plasma_frequency_eV": 4.28, "highest_plasma_frequency_eV": 4.44, "resistivity_times_mean_free_path_along_best_axis_1e-16_ohm_m2": 9.2, "resistivity_times_mean_free_path_along_worst_axis_1e-16_ohm_m2": 9.7}, "structure": {"cell": {"a": 2.661, "c": 7.311}, "sites": [["V", "2g", 0, 0, 0.2288], ["Co", "1c", 0.5, 0.5, 0], ["Pd", "1d", 0.5, 0.5, 0.5]], "relaxed_in": "r²SCAN", "starting_structure": "a calculated one from the Alexandria database"}, "ground_state": {"method": "r²SCAN", "program": "dft", "energy_above_hull_meV_per_atom": 67, "magnetic_order": "antiferromagnetic"}, "notes_on_the_results": {"notes": ["The plasma frequency is 4.44 eV in the ab plane and 4.28 along c, with a root mean square of 4.38. On their own k-mesh, these sums have 0.81 states per eV and atom at the Fermi level.", "The resistivity times λ is 9.20 × 10⁻¹⁶ Ω m² in the ab plane and 9.70 along c, with a harmonic mean of 9.36.", "The remaining notes are on the crystal's structure and ground state.", "In its magnetic order, a distortion strains the crystal by up to 0.6%, which is averaged out in the structure that is given."]}, "run_times": {"this_property": ["r²SCAN single point with band energies, 6 runs (8 atoms, 2,028 k-points, spin-polarised): from 15 s (bands at 132 k-points) to 68 s (bands at 405 k-points) on 16 vCPUs, summing to 3.1 min.", "BoltzTraP2, band interpolation and Boltzmann transport, 3 runs (8 atoms): from 5 s (14 bands, 132 irreducible k-points) to 6 s (16 bands, 810 irreducible k-points) on 4 vCPUs (AMD EPYC), summing to 16 s.", "Together these used 51 vCPU-minutes."]}}